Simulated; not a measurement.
{"formula": "RbCoSbF6", "space_group": "P3", "property": "Mössbauer parameters", "of": {"nucleus": "121Sb"}, "method": {"name": "r²SCAN", "program": "dft", "known_error": "In our tests its isomer shifts missed 16 measured ones by 0.5 mm/s on average, and its quadrupole couplings missed 83 measured ones of various elements, three of them Sb's, by 10% in the median."}, "notes": ["The parameters are for atoms at rest. Velocities are for the γ ray of 37.13 keV. They are calculated without the U, on the structure and in the magnetic order that r²SCAN+U gave. The coupling is eQVzz, for the ground level's tabulated quadrupole moment Q of −543 mb (Stone, IAEA, INDC(NDS)-0833, 2021).", "The hyperfine field rests on the calculated magnetic order, leaves out its orbital and dipolar parts, and isn't given as a value. At Sb in Pd₂MnSb it was 15% too large (Phys. Rev. C 13, OSTI 7362589).", "The isomer shift is against InSb, from the density at the nucleus by a straight line that is fitted to the measured shifts of 16 sites. In our tests that line put InSb itself at +0.47 mm/s, and not at zero. How well it ranks similar crystals hasn't been tested.", "Spin–orbit coupling is left out, which can move the gradients at and beside Sb. In our tests it moved some heavy elements' by next to nothing, and Bi's in Bi₂Se₃ by over half.", "The gradients are those of the magnetic state, whose order, uneven filling of the orbitals or slight distortion can give a site a gradient or an asymmetry that the structure's symmetry forbids.", "The remaining notes are on the crystal's structure and ground state.", "In our tests on five chlorides and bromides, the gap in r²SCAN with a U was up to 1.5 eV too narrow. We have tested no fluoride, whose gap may be several eV too narrow.", "r²SCAN+U can choose the wrong magnetic order, or give one to a crystal that really has none."], "caution": "The crystal's structure or ground state is in some doubt; see the notes after the results.", "values": {"sites": {"Sb": {"isomer_shift_mm_per_s": -8.43, "quadrupole_coupling_mm_per_s": 8.72, "Vzz_1e21_V_per_m2": -19.9, "asymmetry": 0, "Vzz_axis": "along c", "contact_hyperfine_field_T": null}}}, "structure": {"cell": {"a": 5.767, "c": 5.347}, "sites": [["Rb", "1a", 0, 0, 0], ["Co", "1b", "1/3", "2/3", 0.4304], ["Sb", "1c", "2/3", "1/3", 0.499], ["F", "3d", 0.0619, 0.3383, 0.6051], ["F", "3d", 0.443, 0.4072, 0.2432]], "relaxed_in": "r²SCAN+U (U = 2.3 eV on Co)", "starting_structure": "a calculated one from the Alexandria database"}, "ground_state": {"method": "r²SCAN+U", "program": "dft", "energy_above_hull_meV_per_atom": 87, "magnetic_order": "ferromagnetic", "kind_of_order_is_decided_in_this_method": false}, "notes_on_the_results": {"notes": ["At Sb the calculation gives a contact hyperfine field of +3.3 T, counted as positive along the crystal's net spin moment.", "By Löwdin's projections, Sb's valence shell holds 1.81 s and 1.46 p electrons, of which the p orbital along the axis of Vzz holds 0.58 electrons, and the two across it 0.44 each on average. These counts move charge from anions to cations, so they compare only between sites with like neighbours, and to about 0.03 electron. In our tests an imbalance of under 0.2 electron followed the gradient poorly. In a few test crystals an s electron was worth about −19 mm/s of shift, and a p electron +1.", "The remaining notes are on the crystal's structure and ground state.", "The magnetic order is undecided, since the lowest states are too close to rank with confidence.", "The gap depends on the order: in r²SCAN+U and on the same k-points, another state, with opposed spins and no net moment, has a gap that is 0.13 eV wider.", "The electrons with a U may settle in several states, and this is the lowest that a search found in this cell."]}, "run_times": {"this_property": ["r²SCAN single point (9 atoms, 80 k-points, spin-polarised): 22 s on 4 vCPUs (Intel Xeon).", "r²SCAN single point, 2 runs (9 atoms, 324 k-points, spin-polarised): 25 to 30 s each on 16 vCPUs (Intel Xeon).", "r²SCAN single point with electric field gradients (9 atoms, 324 k-points, spin-polarised): 24 s on 16 vCPUs (Intel Xeon).", "Together these used 23 vCPU-minutes."]}}